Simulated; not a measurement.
{"formula": "Ag2MnSnTe4", "space_group": "I-42m", "property": "band gap", "method": {"name": "HSE06, without phonons or spin–orbit coupling", "program": "dft", "known_error": "In our tests on eight chalcogenides of divalent manganese, HSE06 missed the measured gap by 0.3 eV on average, and was about 1 eV too narrow in the one oxide."}, "notes": ["Whether the gap is direct is judged in the zone of the magnetic cell, which is twice as large as the crystal's primitive cell and folds its bands.", "Spin–orbit coupling, which is left out, may narrow this gap.", "In our tests on 257 tellurides, it took 0.2 eV off the gap in the median, and up to 0.6.", "HSE06 can hold up moments and open a false gap in a compound that is really a metal, as many with one d electron or a mixed valence are.", "HSE06 with spin–orbit coupling isn't set up here for magnets.", "The remaining notes are on the crystal's structure and ground state.", "The ground state's band edges weren't searched for again with spin–orbit coupling, so its gap with that may be too wide. The ground state's two gaps alone don't show whether spin–orbit coupling has inverted the bands.", "r²SCAN+rVV10 can choose the wrong magnetic order, or give one to a crystal that really has none."], "values": {"band_gap_eV": 0.77, "gap_type": "direct", "least_direct_gap_eV": 0.77, "band_gap_with_spin_orbit_eV": null}, "structure": {"cell": {"a": 6.328, "c": 12.926}, "sites": [["Ag", "4d", 0, 0.5, 0.25], ["Mn", "2a", 0, 0, 0], ["Sn", "2b", 0, 0, 0.5], ["Te", "8i", 0.2464, 0.2464, 0.1252]], "relaxed_in": "r²SCAN+rVV10", "starting_structure": "a calculated one from the Materials Project"}, "ground_state": {"method": "r²SCAN+rVV10", "program": "dft", "energy_above_hull_meV_per_atom": 44, "band_gap_eV": 0.32, "band_gap_with_spin_orbit_eV": 0.18, "magnetic_order": "antiferromagnetic"}, "run_times": {"this_property": ["HSE06 single point with band energies (16 atoms, 25 k-points, bands at 4 k-points, spin-polarised): 87 s on 32 vCPUs (AMD EPYC).", "PBEsol+U single point, 2 runs (16 atoms, 9 k-points, spin-polarised): 11 to 18 s each on 4 vCPUs (AMD EPYC).", "PBEsol+U search for the lowest filling of the orbitals (16 atoms, 9 k-points, spin-polarised, light settings): 13 s on 4 vCPUs (AMD EPYC).", "HSE06 single point with band energies (16 atoms, 25 k-points, bands at 4 k-points, spin-polarised): 6.9 min on 32 vCPUs (AMD EPYC).", "Together these used 4.5 vCPU-hours."]}}